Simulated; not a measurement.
{"case": "Cl as an interstitial at the interface of NiSi₂(001) on Si(001)", "method": "The results below are calculated by density functional theory, and not measured. Each follows the name of its functional. The learned potential PET-MAD relaxed 204 starting structures. From its lowest, the roomiest holes, forms found in other regions and displacements of the best, r²SCAN in our DFT code (PAW, 500 eV, Gaussian smearing of 0.1 eV) relaxed 31 to 0.02 eV/Å on a shifted 3×3 k-mesh, and gave the listed sites' values on 6×6. The slab has a dipole correction. Its two ends are held, at the distance that PET-MAD's relaxation or else the clean cell gave, unless r²SCAN's stress across it was over 0.3 GPa and so reset that. HSE06, also in our DFT code, ran on the whole cell at r²SCAN's structures. Its value is its difference from r²SCAN on 4×4, added to r²SCAN's. Taking that on 3×3 instead moves the energies and shifts that are given by up to 0.05 eV. For 4 of HSE06's sites our DFT code warned that a state with a gap or unpaired electrons might lie lower, which wasn't pursued. Band edges are the bulk crystal's in the same functional, placed in the cell by the potential at its atoms. For the lower density, only each region's lowest site, and any undistorted rival of a distorted one, were relaxed again by r²SCAN in a wider cell, with spin where they had it and values on 3×3. The meshes leave a change of under about 0.03 eV between the densities unresolved. A site has spin only where a moment is given. Nothing has spin–orbit coupling.", "check_against_measurements": "This method failed its check against measurements: r²SCAN missed 14 segregation and partition energies at silicides and germanides by 0.46 eV (root mean square), against 0.28 eV for guessing zero, though nearly all of those rest on one study each and about half weren't at equilibrium. Its shifts at the lowest site missed 22 measured changes in the effective barrier, mostly at unknown densities of dopant, by 0.26 eV, against 0.29 eV for guessing no change, and had the right sign for only 11 of the 15 that were 0.1 eV or more. No measurement tested the segregation energy from the semiconductor's interior, which site is lowest, the barriers themselves, or any value in HSE06 or at the lower density.", "numerical_checks": "In 24 cases at contacts, r²SCAN single points in VASP came within 0.08 eV of our DFT code's for one segregation energy each and any shift, and a finer k-mesh moved those by up to 0.04 eV. A longer search found no lower site for that energy but for a form of Se in Si that only a dense sheet can take. A slab thinner by a fifth moved four dopants' energies at one contact by up to 0.07 eV from the semiconductor's interior and 0.13 eV from the metal's.", "limits": "This is one ordered interface at 0 K, with one dopant atom in each cell. It has no steps, dislocations, vacancies, clusters or second phases, which can dominate a real sample, and nothing tests whether so much of the dopant would dissolve.", "interface": "Calculated figures here are r²SCAN's, unless another method is named. NiSi₂ (fluorite type, space group Fm-3m, with a = 5.39 Å before straining) is laid with its (001) face on Si(001), and its [1 0 0] direction along the semiconductor's [1 0 0]. The semiconductor has r²SCAN's own lattice, and the contact is strained to fit it, by +1.1% both along that direction and across it. The Si ends in a plane of 4 Si, with 2 bonds between those atoms. The next plane has 4 Ni, and the one over it 8 Si. The bonds from the semiconductor to the contact, up to 1.2 times the sum of the covalent radii, are 12 Si–Ni of 2.35 to 2.36 Å and 4 Si–Si of 2.52 Å. Each Ni atom at the interface has seven Si neighbours. The slab has 30 Å of the semiconductor under 16 Å of the contact. The contact's far face is held on the strained crystal's sites, and is bare. Hydrogen closes every bond of the semiconductor's far face. The learned potential PET-MAD searched over where each crystal ends and how the two lie, with single atoms of Ni and Si added or removed, and r²SCAN relaxed 7 of its lowest structures. The lowest of those was taken. Short anneals with that potential then found no lower arrangement of the same atoms. The search may have missed a lower structure, and kept only abrupt ones, so any mixing or further reaction of the two crystals is left out. The structure wasn't compared with a measured one.", "definitions": "The segregation energy is that of the cell with Cl on the lowest site found at the interface, less that with it on the lowest found in one side's interior, both as an interstitial. It is negative where the dopant prefers the interface, which reaches from about 3.8 Å under the boundary to 3.8 Å over it. The boundary is the height at which Si, below, meets NiSi₂. The energies in sites count from that lowest site at the interface. Every cell is neutral and has one dopant, so in an interior too the dopants form a sheet. Its carriers can pass to the other side, 1 to 2 nm away, so that reference isn't a bulk crystal's at a set Fermi level. The shift is the doped cell's barrier for electrons less the clean cell's, from the electrostatic potential at the deep atoms of each side, so that it includes any band bending in the first 1 to 2 nm. The barrier for holes changes by as much the other way. A barrier lies between the Fermi level and a band edge of bulk Si, and is negative where the Fermi level is in that band. Cl was also tried in place of Ni or Si, with DFT only where the potential put that near the lowest. Sites that replace different atoms are compared at the chemical potentials that the crystals Si and NiSi₂ set.", "warnings": ["Some of these results are doubtful; see the notes after them."], "dopant_density_in_1e14_per_cm2": 1.69, "segregation_energy_eV": {"from the interior of Si": {"r2SCAN": -1.73, "HSE06": -1.87}, "from the interior of NiSi₂": {"r2SCAN": -4.27, "HSE06": -4.23}}, "electron_barrier_shift_eV": {"r2SCAN": 0.24, "HSE06": 0.29}, "lowest_site_at_the_interface": {"relaxed_in": "r2SCAN", "place": "the interface", "sort": "as an interstitial", "height_over_the_boundary_A": -0.8, "neighbours": "8 Si at 2.68 to 3.03 Å and 4 Ni at 3.13 Å"}, "partition_energy_eV": {"inside NiSi₂ less inside Si": {"r2SCAN": 2.54, "HSE06": 2.35}}, "barriers_eV": {"r2SCAN": {"clean": {"for electrons": 0.22, "for holes": 0.56}, "doped": {"for electrons": 0.46, "for holes": 0.32}}, "HSE06": {"clean": {"for electrons": 0.33, "for holes": 0.82}, "doped": {"for electrons": 0.62, "for holes": 0.53}}}, "at_a_lower_density_in_r2SCAN": {"dopant_density_in_1e14_per_cm2": 0.84, "segregation_energy_eV": {"from the interior of Si": -1.82, "from the interior of NiSi₂": -4.65}, "electron_barrier_shift_eV": 0.13, "neighbours_at_the_interface": "10 Si at 2.71 to 3.21 Å and 4 Ni at 3.14 Å"}, "over_all_sorts_of_site_in_r2SCAN": {"lowest_sort": {"at the interface": "in place of Si", "inside Si": "as an interstitial", "inside NiSi₂": "in place of Si"}, "segregation_energy_eV": {"from the interior of Si": -2.11, "from the interior of NiSi₂": -2.31}, "electron_barrier_shift_eV": 0.1}, "sites": [{"relaxed_in": "r2SCAN", "place": "the interior of Si", "sort": "as an interstitial", "height_over_the_boundary_A": -18.1, "neighbours": "2 Si at 2.17 to 2.19 Å", "largest_move_of_another_atom_A": 0.8, "counts_as_the_interface": false, "energy_eV": {"r2SCAN": 1.74}, "raises_the_upper_ends_levels_against_the_lowers_by_eV": {"r2SCAN": 0.27}}, {"relaxed_in": "r2SCAN", "place": "the interior of Si", "sort": "as an interstitial", "height_over_the_boundary_A": -15.4, "neighbours": "2 Si at 2.17 to 2.18 Å", "largest_move_of_another_atom_A": 0.8, "counts_as_the_interface": false, "energy_eV": {"r2SCAN": 1.73, "HSE06": 1.87}, "raises_the_upper_ends_levels_against_the_lowers_by_eV": {"r2SCAN": 0.27}}, {"relaxed_in": "r2SCAN", "place": "the interface", "sort": "as an interstitial", "height_over_the_boundary_A": -3.2, "neighbours": "2 Si at 2.14 to 2.27 Å", "largest_move_of_another_atom_A": 0.8, "counts_as_the_interface": true, "energy_eV": {"r2SCAN": 1.39}, "electron_barrier_shift_eV": {"r2SCAN": -0.11}}, {"relaxed_in": "r2SCAN", "place": "the interface", "sort": "as an interstitial", "height_over_the_boundary_A": -1.6, "neighbours": "2 Si at 2.12 to 2.19 Å", "largest_move_of_another_atom_A": 0.6, "counts_as_the_interface": true, "energy_eV": {"r2SCAN": 1.54}, "electron_barrier_shift_eV": {"r2SCAN": -0.23}}, {"relaxed_in": "r2SCAN", "place": "the interface", "sort": "as an interstitial", "height_over_the_boundary_A": -0.8, "neighbours": "8 Si at 2.68 to 3.03 Å and 4 Ni at 3.13 Å", "counts_as_the_interface": true, "energy_eV": {"r2SCAN": 0.0, "HSE06": 0.0}, "electron_barrier_shift_eV": {"r2SCAN": 0.24, "HSE06": 0.29}}, {"relaxed_in": "r2SCAN", "place": "the interface", "sort": "as an interstitial", "height_over_the_boundary_A": -0.7, "neighbours": "12 Si at 2.68 to 3.20 Å and 4 Ni at 3.08 to 3.09 Å", "an_atom_beside_it_bonds_to_one_beside_its_copy_in_the_next_cell": true, "largest_move_of_another_atom_A": 1.5, "counts_as_the_interface": true, "energy_eV": {"r2SCAN": 0.19}, "electron_barrier_shift_eV": {"r2SCAN": null}}, {"relaxed_in": "r2SCAN", "place": "the interface", "sort": "in place of Si", "height_over_the_boundary_A": 0.1, "neighbours": "2 Ni at 2.20 Å", "replaces_atom": 110, "moved_off_that_site_A": 1.7, "counts_as_the_interface": true, "energy_eV": {"r2SCAN": -0.37, "HSE06": -0.39}, "electron_barrier_shift_eV": {"r2SCAN": 0.1, "HSE06": 0.12}}, {"relaxed_in": "r2SCAN", "place": "the interior of NiSi₂", "sort": "as an interstitial", "height_over_the_boundary_A": 9.8, "neighbours": "1 Ni at 2.10 Å and 2 Si at 2.12 to 2.13 Å", "largest_move_of_another_atom_A": 0.7, "counts_as_the_interface": false, "energy_eV": {"r2SCAN": 4.27, "HSE06": 4.23}}, {"relaxed_in": "r2SCAN", "place": "the interior of NiSi₂", "sort": "in place of Si", "height_over_the_boundary_A": 10.2, "neighbours": "3 Ni at 2.28 to 2.41 Å and 1 Si at 2.44 Å", "replaces_atom": 133, "moved_off_that_site_A": 0.7, "counts_as_the_interface": false, "energy_eV": {"r2SCAN": 1.94}}, {"relaxed_in": "r2SCAN", "place": "the interior of NiSi₂", "sort": "in place of Si", "height_over_the_boundary_A": 10.4, "neighbours": "3 Ni at 2.23 to 2.68 Å and 1 Si at 2.24 Å", "replaces_atom": 133, "moved_off_that_site_A": 0.7, "counts_as_the_interface": false, "energy_eV": {"r2SCAN": 1.95}}], "change_in_an_electrons_potential_energy": {"about": "In r²SCAN, with the dopant on that lowest site: the median over the other atoms in slices of 4 Å, against the deep atoms of Si.", "height_over_the_boundary_A": [-30, -26, -22, -18, -14, -10, -6, -2, 2, 6, 10, 14, 16], "eV": [0.0, 0.0, 0.0, 0.0, 0.0, 0.0, 0.0, -0.03, -0.18, -0.23, -0.24, -0.25, -0.25]}, "why_null": ["For a shift in sites: a site's form may exist only in a dense sheet, and no wider cell bore it out."], "structures": {"about": "Cartesian positions in Å, both relaxed in r²SCAN. The doped one has the lowest site at the interface, and began with the dopant in a hole of the clean one. Atoms count from 1.", "cell": [[7.6993, 0.0, 0.0], [0.0, 7.6993, 0.0], [0.0, 0.0, 61.0305]], "boundary_z": 38.14, "held_atoms": [1, 2, 9, 10, 17, 18, 25, 26, 33, 34, 35, 36, 37, 38, 39, 40, 138, 139, 140, 150, 151, 152, 162, 163, 164, 174, 175, 176], "clean": ["Si 1.605 5.766 7.875", "Si 1.954 7.692 9.158", "Si 3.874 3.843 10.519", "Si 3.837 5.768 11.878", "Si 5.762 1.918 13.238", "Si 5.764 3.843 14.598", "Si 7.689 7.693 15.960", "Si 7.689 1.918 17.321", "Si 1.605 1.918 7.873", "Si 1.954 3.842 9.160", "Si 3.874 7.692 10.517", "Si 3.837 1.917 11.878", "Si 5.762 5.768 13.238", "Si 5.764 7.693 14.599", "Si 7.689 3.843 15.959", "Si 7.689 5.768 17.320", "Si 5.455 5.767 7.873", "Si 5.803 7.692 9.158", "Si 0.024 3.843 10.519", "Si 7.687 5.768 11.878", "Si 1.912 1.918 13.238", "Si 1.915 3.843 14.598", "Si 3.840 7.693 15.960", "Si 3.839 1.918 17.321", "Si 5.455 1.919 7.874", "Si 5.803 3.843 9.160", "Si 0.025 7.692 10.517", "Si 7.687 1.918 11.877", "Si 1.912 5.768 13.238", "Si 1.915 7.693 14.599", "Si 3.840 3.843 15.959", "Si 3.839 5.768 17.320", "H 0.132 5.765 7.675", "H 2.170 5.764 6.501", "H 2.172 1.920 6.500", "H 0.132 1.916 7.671", "H 3.982 5.768 7.669", "H 6.023 5.765 6.500", "H 3.982 1.919 7.673", "H 6.021 1.920 6.501", "Si 1.915 5.768 18.681", "Si 1.914 7.693 20.042", "Si 3.839 3.845 21.403", "Si 3.839 5.769 22.766", "Si 5.764 1.919 24.123", "Si 5.764 3.841 25.486", "Si 7.689 -0.001 26.847", "Si 7.689 1.920 28.216", "Si 1.914 5.770 29.558", "Si 1.915 7.683 30.930", "Si 3.839 3.857 32.290", "Si 1.915 1.919 18.682", "Si 1.914 3.844 20.042", "Si 3.839 7.692 21.403", "Si 3.839 1.919 22.762", "Si 5.764 5.769 24.128", "Si 5.764 7.696 25.486", "Si 7.689 3.841 26.847", "Si 7.689 5.769 28.200", "Si 1.914 1.920 29.580", "Si 1.915 3.857 30.930", "Si 3.839 7.684 32.290", "Si 5.764 5.768 18.681", "Si 5.764 7.692 20.042", "Si 7.689 3.845 21.403", "Si 7.689 5.769 22.766", "Si 1.914 1.919 24.123", "Si 1.914 3.841 25.486", "Si 3.839 -0.001 26.847", "Si 3.839 1.920 28.216", "Si 5.764 5.770 29.558", "Si 5.764 7.683 30.930", "Si 7.689 3.857 32.290", "Si 5.764 1.919 18.682", "Si 5.764 3.844 20.042", "Si 7.689 7.692 21.403", "Si 7.689 1.919 22.762", "Si 1.914 5.769 24.128", "Si 1.914 7.696 25.486", "Si 3.839 3.841 26.847", "Si 3.839 5.769 28.200", "Si 5.764 1.920 29.580", "Si 5.764 3.857 30.930", "Si 7.689 7.684 32.290", "Si 3.840 5.770 33.678", "Si 5.764 1.921 34.971", "Si 5.764 3.827 36.367", "Si 7.689 0.737 37.565", "Si 3.839 1.921 33.624", "Si 5.764 5.771 35.049", "Si 5.764 0.015 36.367", "Si 7.689 3.105 37.565", "Si 7.689 5.770 33.678", "Si 1.915 1.921 34.971", "Si 1.915 3.827 36.367", "Si 3.840 0.737 37.565", "Si 7.689 1.921 33.624", "Si 1.915 5.771 35.049", "Si 1.915 0.015 36.367", "Si 3.840 3.104 37.565", "Ni 1.915 0.035 38.733", "Si 3.840 7.684 39.985", "Si 1.915 1.921 40.026", "Ni 7.689 5.771 41.336", "Si 1.915 5.771 42.599", "Si 7.689 7.688 42.652", "Ni 5.764 3.857 43.964", "Ni 1.915 3.807 38.733", "Si 3.840 3.857 39.985", "Si 1.915 5.770 39.889", "Ni 7.689 1.921 41.373", "Si 1.915 1.921 42.646", "Si 7.689 3.854 42.652", "Ni 5.764 7.684 43.964", "Ni 5.764 0.035 38.733", "Si 7.689 7.684 39.985", "Si 5.764 1.921 40.026", "Ni 3.840 5.771 41.336", "Si 5.764 5.771 42.599", "Si 3.840 7.688 42.652", "Ni 1.915 3.857 43.964", "Ni 5.764 3.807 38.733", "Si 7.689 3.857 39.985", "Si 5.765 5.770 39.889", "Ni 3.840 1.921 41.373", "Si 5.764 1.921 42.646", "Si 3.840 3.854 42.652", "Ni 1.915 7.684 43.964", "Si 7.689 3.852 45.272", "Si 5.765 5.771 45.273", "Ni 3.840 1.921 46.573", "Si 5.765 1.921 47.893", "Si 3.840 3.845 47.899", "Ni 1.915 -0.001 49.179", "Si 3.840 7.697 50.515", "Si 1.915 1.921 50.517", "Ni 7.690 5.771 51.781", "Si 1.915 5.771 53.204", "Si 7.689 7.696 53.204", "Ni 5.765 3.846 54.531", "Si 7.689 7.689 45.272", "Si 5.764 1.921 45.265", "Ni 3.840 5.771 46.588", "Si 5.765 5.771 47.899", "Si 3.840 7.696 47.899", "Ni 1.915 3.843 49.179", "Si 3.840 3.844 50.515", "Si 1.915 5.771 50.514", "Ni 7.690 1.921 51.784", "Si 1.915 1.921 53.204", "Si 7.689 3.846 53.204", "Ni 5.765 7.695 54.531", "Si 3.840 3.852 45.272", "Si 1.915 5.771 45.273", "Ni 7.689 1.921 46.573", "Si 1.915 1.921 47.893", "Si 7.689 3.845 47.899", "Ni 5.765 -0.001 49.179", "Si 7.689 7.697 50.515", "Si 5.765 1.921 50.517", "Ni 3.840 5.771 51.781", "Si 5.765 5.771 53.204", "Si 3.840 7.696 53.204", "Ni 1.915 3.846 54.531", "Si 3.840 7.689 45.272", "Si 1.915 1.921 45.265", "Ni 7.689 5.771 46.588", "Si 1.915 5.771 47.899", "Si 7.689 7.696 47.899", "Ni 5.765 3.843 49.179", "Si 7.689 3.844 50.515", "Si 5.765 5.771 50.514", "Ni 3.840 1.921 51.784", "Si 5.765 1.921 53.204", "Si 3.840 3.846 53.204", "Ni 1.915 7.695 54.531"], "doped": ["Si 1.605 5.766 7.766", "Si 1.954 7.692 9.050", "Si 3.874 3.843 10.411", "Si 3.837 5.768 11.771", "Si 5.762 1.919 13.132", "Si 5.764 3.844 14.494", "Si 7.689 7.695 15.856", "Si 7.689 1.920 17.218", "Si 1.605 1.918 7.765", "Si 1.954 3.842 9.052", "Si 3.874 7.693 10.410", "Si 3.837 1.918 11.771", "Si 5.762 5.769 13.133", "Si 5.764 7.694 14.494", "Si 7.689 3.845 15.856", "Si 7.689 5.770 17.217", "Si 5.455 5.767 7.765", "Si 5.803 7.692 9.050", "Si 0.024 3.843 10.411", "Si 7.687 5.769 11.771", "Si 1.912 1.919 13.132", "Si 1.915 3.844 14.494", "Si 3.840 7.695 15.856", "Si 3.839 1.920 17.219", "Si 5.455 1.919 7.766", "Si 5.803 3.843 9.052", "Si 0.025 7.693 10.410", "Si 7.686 1.918 11.771", "Si 1.912 5.769 13.133", "Si 1.915 7.694 14.494", "Si 3.840 3.845 15.856", "Si 3.839 5.770 17.218", "H 0.132 5.765 7.566", "H 2.170 5.764 6.393", "H 2.172 1.920 6.392", "H 0.132 1.916 7.563", "H 3.982 5.768 7.561", "H 6.023 5.765 6.392", "H 3.982 1.919 7.565", "H 6.021 1.920 6.393", "Si 1.914 5.770 18.579", "Si 1.914 7.695 19.942", "Si 3.840 3.848 21.303", "Si 3.840 5.771 22.667", "Si 5.763 1.922 24.024", "Si 5.762 3.843 25.390", "Si 7.690 0.004 26.746", "Si 7.690 1.923 28.118", "Si 1.908 5.773 29.459", "Si 1.905 7.681 30.837", "Si 3.841 3.876 32.174", "Si 1.914 1.921 18.581", "Si 1.914 3.847 19.942", "Si 3.840 7.695 21.303", "Si 3.840 1.922 22.662", "Si 5.763 5.772 24.032", "Si 5.762 7.701 25.390", "Si 7.690 3.842 26.747", "Si 7.690 5.773 28.095", "Si 1.908 1.923 29.491", "Si 1.904 3.865 30.836", "Si 3.841 7.671 32.176", "Si 5.765 5.770 18.579", "Si 5.765 7.695 19.942", "Si 7.689 3.848 21.305", "Si 7.689 5.771 22.670", "Si 1.917 1.922 24.024", "Si 1.918 3.843 25.390", "Si 3.840 0.004 26.757", "Si 3.840 1.923 28.132", "Si 5.772 5.773 29.459", "Si 5.777 7.681 30.837", "Si 7.691 3.873 32.222", "Si 5.765 1.921 18.581", "Si 5.765 3.847 19.942", "Si 7.689 7.695 21.305", "Si 7.689 1.922 22.665", "Si 1.917 5.772 24.032", "Si 1.918 7.701 25.390", "Si 3.840 3.842 26.757", "Si 3.840 5.773 28.109", "Si 5.772 1.923 29.492", "Si 5.777 3.865 30.837", "Si 7.690 7.673 32.222", "Si 3.840 5.773 33.583", "Si 5.728 1.925 34.850", "Si 5.745 3.789 36.280", "Si 7.691 0.752 37.486", "Si 3.840 1.925 33.472", "Si 5.736 5.774 35.000", "Si 5.745 0.060 36.277", "Si 7.691 3.091 37.489", "Si 7.690 5.774 33.642", "Si 1.951 1.925 34.850", "Si 1.939 3.789 36.280", "Si 3.842 0.752 37.513", "Si 7.689 1.924 33.541", "Si 1.945 5.774 35.000", "Si 1.939 0.060 36.278", "Si 3.842 3.094 37.514", "Ni 1.946 0.077 38.716", "Si 3.842 7.694 39.974", "Si 1.927 1.920 40.040", "Ni 7.691 5.771 41.292", "Si 1.910 5.771 42.581", "Si 7.691 7.681 42.630", "Ni 5.774 3.864 43.959", "Ni 1.946 3.766 38.718", "Si 3.842 3.846 39.976", "Si 1.932 5.772 39.888", "Ni 7.692 1.921 41.366", "Si 1.913 1.921 42.654", "Si 7.692 3.860 42.630", "Ni 5.773 7.677 43.960", "Ni 5.738 0.077 38.716", "Si 7.691 7.709 39.942", "Si 5.757 1.921 40.039", "Ni 3.841 5.770 41.335", "Si 5.773 5.771 42.581", "Si 3.842 7.683 42.655", "Ni 1.910 3.864 43.960", "Ni 5.738 3.766 38.718", "Si 7.691 3.833 39.944", "Si 5.752 5.772 39.889", "Ni 3.842 1.920 41.391", "Si 5.770 1.920 42.654", "Si 3.842 3.856 42.655", "Ni 1.910 7.677 43.960", "Si 7.691 3.857 45.269", "Si 5.769 5.770 45.270", "Ni 3.841 1.921 46.559", "Si 5.765 1.921 47.885", "Si 3.841 3.843 47.893", "Ni 1.918 0.001 49.175", "Si 3.841 7.698 50.513", "Si 1.916 1.921 50.516", "Ni 7.690 5.771 51.778", "Si 1.915 5.771 53.204", "Si 7.689 7.696 53.204", "Ni 5.765 3.846 54.531", "Si 7.691 7.684 45.269", "Si 5.770 1.921 45.255", "Ni 3.841 5.771 46.586", "Si 5.765 5.771 47.899", "Si 3.841 7.698 47.892", "Ni 1.918 3.841 49.175", "Si 3.841 3.843 50.513", "Si 1.916 5.771 50.510", "Ni 7.690 1.921 51.783", "Si 1.915 1.921 53.204", "Si 7.689 3.846 53.204", "Ni 5.765 7.695 54.531", "Si 3.842 3.858 45.262", "Si 1.914 5.770 45.270", "Ni 7.691 1.921 46.567", "Si 1.918 1.921 47.884", "Si 7.691 3.843 47.896", "Ni 5.764 0.001 49.175", "Si 7.690 7.698 50.512", "Si 5.765 1.921 50.516", "Ni 3.840 5.771 51.779", "Si 5.765 5.771 53.204", "Si 3.840 7.696 53.204", "Ni 1.915 3.846 54.531", "Si 3.842 7.684 45.262", "Si 1.913 1.921 45.255", "Ni 7.691 5.771 46.593", "Si 1.918 5.771 47.899", "Si 7.691 7.698 47.896", "Ni 5.764 3.841 49.175", "Si 7.690 3.843 50.512", "Si 5.765 5.771 50.511", "Ni 3.840 1.921 51.785", "Si 5.765 1.921 53.204", "Si 3.840 3.846 53.204", "Ni 1.915 7.695 54.531", "Cl 7.690 5.774 37.315"]}, "notes_on_the_results": {"warnings": ["At the interface r²SCAN puts Cl 0.37 eV lower in place of Si, so the main values aren't those of its lowest site.", "On some of the other sites r²SCAN's Fermi level reaches a band edge, which limits their shifts.", "A form of the main sites' sort that r²SCAN puts up to 0.4 eV lower was set aside, in which an atom beside Cl bonds to one beside its copy in the next cell. Where such forms were tried in a wider cell of bulk-like Si, they didn't survive.", "Inside NiSi₂, r²SCAN puts Cl 2.33 eV lower in place of Si, so the main value from there isn't counted from its lowest site.", "In r²SCAN the segregation energy from NiSi₂ changes by −0.38 eV at the lower density, so the main value isn't a lone dopant's."]}, "run_times": ["r²SCAN relaxation in our DFT code, 52 runs (176 to 353 atoms): 145 to 799 s each on 16 vCPUs (AMD EPYC).", "search of the dopant's sites with the learned potential PET-MAD (176 atoms): 632 s on 16 vCPUs (Intel Xeon).", "r²SCAN single point in our DFT code, 26 runs (2 to 352 atoms): 3 to 694 s each on 16 vCPUs (AMD EPYC).", "run in our DFT code that needed a larger machine, 5 runs (177 atoms): 446 to 2,731 s each on 16 vCPUs (AMD EPYC, Intel Xeon).", "r²SCAN relaxation in our DFT code, 4 runs (177 atoms): 251 to 1,891 s each on 32 vCPUs (AMD EPYC).", "r²SCAN single point in our DFT code, 4 runs (177 to 353 atoms): 411 to 511 s each on 32 vCPUs (AMD EPYC).", "HSE06 single point in our DFT code, 5 runs (176 to 177 atoms): 373 to 759 s each on 60 vCPUs (AMD EPYC, Intel Xeon).", "HSE06 single point in our DFT code, 5 runs (176 to 177 atoms): 351 to 455 s each on 32 vCPUs (AMD EPYC).", "HSE06 single point in our DFT code (2 atoms): 7 s on 16 vCPUs (AMD EPYC).", "r²SCAN band edges of a bulk crystal in our DFT code, 2 runs (2 atoms): 5 s each on 16 vCPUs (AMD EPYC).", "HSE06 band edges of a bulk crystal in our DFT code (2 atoms): 7 s on 16 vCPUs (AMD EPYC)."]}